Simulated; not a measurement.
{"formula": "C12H12O4", "space_group": "P2_1", "property": "effective masses", "method": {"name": "r²SCAN+rVV10 without spin–orbit coupling or phonons, as the bare bands' conductivity masses, averaged over each edge's carriers at 300 K", "program": "The DFT code and BoltzTraP2 26.3.1"}, "notes": ["A carrier's mass is the harmonic mean over directions.", "The distance to the next band is the least at one k-point, among the states within 0.1 eV of the edge.", "Values are capped at 50 mₑ. A heavier mass is only rough, and the interpolation's noise can make it far too light.", "Coordinates of k are in the reciprocal axes of the conventional cell.", "The remaining notes are on the crystal's structure and ground state.", "In a crystal of molecules, the gap in r²SCAN+rVV10 was typically 35 to 45% narrower than by G₀W₀ in our tests."], "values": {"electron_mass_mₑ": 4.5, "electron_masses_by_direction_mₑ": {"at 19° from c": 2.1, "along b": 11, "at 19° from the normal to the bc plane": 11}, "electron_density_of_states_mass_mₑ": 6.6, "effective_density_of_conduction_states_at_300_K_per_cm3": 4.3e+20, "conduction_bottom_at": "Γ", "distance_to_the_next_conduction_band_eV": 0.0, "hole_mass_mₑ": 3.5, "hole_masses_by_direction_mₑ": {"along b": 2.2, "along a": 2.4, "normal to the ab plane": "over 50"}, "hole_density_of_states_mass_mₑ": 4.2, "effective_density_of_valence_states_at_300_K_per_cm3": 2.2e+20, "valence_top_at": "zone-boundary point k = (0, 0, 0.5)", "distance_to_the_next_valence_band_eV": 0.33}, "structure": {"cell": {"a": 6.878, "b": 6.425, "c": 10.669, "beta": 99.62}, "sites": [["C", "2a", 0.0084, 0, 0.195], ["C", "2a", 0.0231, 0.4916, 0.6738], ["C", "2a", 0.0764, 0.004, 0.9268], ["C", "2a", 0.1149, 0.0192, 0.8031], ["C", "2a", 0.1516, 0.9913, 0.4316], ["C", "2a", 0.1876, 0.0367, 0.162], ["C", "2a", 0.2231, 0.0541, 0.0309], ["C", "2a", 0.3028, 0.0777, 0.7821], ["C", "2a", 0.3425, 0.9458, 0.3846], ["C", "2a", 0.3599, 0.075, 0.2676], ["C", "2a", 0.4077, 0.1224, 0.0073], ["C", "2a", 0.4461, 0.1305, 0.8838], ["H", "2a", 0.0685, 0.4532, 0.0586], ["H", "2a", 0.1242, 0.4842, 0.8754], ["H", "2a", 0.1237, 0.8823, 0.505], ["H", "2a", 0.1434, 0.4185, 0.2817], ["H", "2a", 0.1593, 0.1467, 0.4751], ["H", "2a", 0.332, 0.0837, 0.6856], ["H", "2a", 0.3478, 0.7809, 0.3581], ["H", "2a", 0.3746, 0.4818, 0.5498], ["H", "2a", 0.4088, 0.6768, 0.1327], ["H", "2a", 0.4404, 0.3257, 0.3764], ["H", "2a", 0.4986, 0.0324, 0.2378], ["H", "2a", 0.5216, 0.17, 0.0844], ["O", "2a", 0.0213, 0.4834, 0.3011], ["O", "2a", 0.1922, 0.4877, 0.6493], ["O", "2a", 0.3606, 0.294, 0.2933], ["O", "2a", 0.5021, 0.9922, 0.4845]], "relaxed_in": "r²SCAN+rVV10", "starting_structure": "a measured one from the Crystallography Open Database"}, "ground_state": {"method": "r²SCAN+rVV10", "program": "dft", "energy_above_hull_meV_per_atom": 203, "magnetic_order": "none"}, "notes_on_the_results": {"notes": ["The valence band comes within 0.02 eV of its top at Γ too.", "Holes, whose edge lies at the zone-boundary point k = (0, 0, 0.5): 2.25 mₑ along b, 2.40 along a and 480 normal to the ab plane, with a harmonic mean of 3.48. Their band comes within 0.02 eV of that edge at Γ, where the gap counts as direct. Their density-of-states mass, with all bands and valleys, is 4.22 mₑ. At the edge's own wavevector, the next band lies 0.47 eV lower. Among the states within 0.1 eV of the edge, that vertical distance falls to about 0.33 eV.", "The remaining notes are on the crystal's structure and ground state.", "Its volume ends 6% smaller than in the measured structure from which it began. The calculation leaves out thermal and zero-point expansion."], "on_the_method": {"known_error": "We have no test on crystals of molecules or on bands as narrow as its electrons' and holes', whose masses depend strongly on the functional, and whose real carriers often hop as small polarons."}}, "run_times": {"this_property": ["r²SCAN+rVV10 single point with band energies, 6 runs (56 atoms, 24 k-points): from 13 s (bands at 1 k-point) to 1.9 min (bands at 320 k-points) on 16 vCPUs, summing to 6.8 min.", "BoltzTraP2, band interpolation and Boltzmann transport (56 atoms, 4 bands, 437 irreducible k-points): 4 s on 4 vCPUs (AMD EPYC).", "Together these used 1.8 vCPU-hours."]}}